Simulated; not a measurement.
{"formula": "YZr2Ga", "space_group": "Cmcm", "property": "relaxed structure and formation energy", "method": {"name": "r²SCAN", "program": "dft", "known_error": "On alloys and other crystals with few anions or none in our tests, it missed measured formation enthalpies by 0.05 eV per atom and volumes by 1.5% on average. Its competing phases and elements may have used any of our builds. Put on one zero, their energies agreed within 0.13 meV per atom in nine of ten, but about one magnetic run in fifty ended in another state."}, "notes": ["A learned potential took the relaxation's first steps, and DFT finished it. No distortion of lower symmetry was looked for, except any that an order of spins or orbitals brings, so the crystal may be unstable against one.", "The hull is built from a list of measured and predicted phases of these elements, in the same method. Most of those were relaxed by a learned potential and then loosely by DFT, which in a few left the potential's cell as it was.", "In our tests the cohesive energies of 22 transition metals missed by 0.4 eV per atom on average, and a compound carries its elements' errors in proportion.", "The states at the Fermi level are averaged over about 0.1 eV.", "A label such as Zr1 counts that element's sites, in the structure's order.", "The formation energy is relative to hcp Y (ferromagnetic in r²SCAN, unlike the real metal; the moments lower that metal by about 40 meV per Y atom), ω-Zr (lower in r²SCAN than its usual form) and α-Ga.", "Our list of phases has no other structure of this formula, so none was compared."], "structure": {"cell": {"a": 4.311, "b": 20.79, "c": 4.228}, "sites": [["Y", "4c", 0, 0.1938, 0.25], ["Zr", "4c", 0, 0.5562, 0.25], ["Zr", "4c", 0, 0.941, 0.25], ["Ga", "4c", 0, 0.3416, 0.25]], "relaxed_in": "r²SCAN", "before_relaxation": {"source": "a calculated one from the Alexandria database", "space_group": "Cmcm", "cell": {"a": 4.336, "b": 20.758, "c": 4.226}, "sites": [["Y", "4c", 0, 0.1941, 0.25], ["Zr", "4c", 0, 0.5563, 0.25], ["Zr", "4c", 0, 0.9414, 0.25], ["Ga", "4c", 0, 0.3413, 0.25]]}}, "values": {"formation_energy_eV_per_atom": -0.361, "energy_above_hull_meV_per_atom": 44, "cohesive_energy_eV_per_atom": 4.95, "band_gap_eV": 0.0, "states_at_fermi_level_per_eV_per_atom": 0.95, "unenhanced_sommerfeld_coefficient_mJ_per_K2_per_mol_of_atoms": 2.25, "density_g_per_cm3": 5.98, "volume_Å3_per_atom": 23.68, "magnetic_order": "none", "dimensions_of_bonding": 3, "is_polar": false, "nearest_neighbours_Å": {"Zr–Ga": 2.98, "Y–Ga": 3.07}, "neighbours": {"Y": "5 Ga (1 at 3.07 and 4 at 3.11 Å), 4 Zr (2 at 3.51 and 2 at 3.58 Å) and 4 Y at 3.82 Å", "Zr1": "2 Ga at 3.00 Å, 8 Zr (4 at 3.02, 2 at 3.15 and 2 at 3.22 Å) and 2 Y at 3.58 Å [cuboctahedron]", "Zr2": "2 Ga at 2.98 Å, 8 Zr (4 at 3.02, 2 at 3.22 and 2 at 3.24 Å) and 2 Y at 3.51 Å [cuboctahedron]", "Ga": "4 Zr (2 at 2.98 and 2 at 3.00 Å) and 5 Y (1 at 3.07 and 4 at 3.11 Å)"}, "lowest_mixture_of_other_formulas": [{"formula": "Y3Ga2", "space_group": "I4/mcm", "share_of_atoms": 0.417, "formation_energy_eV_per_atom": -0.653, "structure_is_from": "the Materials Project"}, {"formula": "Zr", "share_of_atoms": 0.333}, {"formula": "Zr2Ga", "space_group": "I4/mcm", "share_of_atoms": 0.25, "formation_energy_eV_per_atom": -0.53, "structure_is_from": "the Materials Project"}], "energy_above_that_mixture_meV_per_atom": 44}, "notes_on_the_results": {"notes": ["The relaxed crystal is itself among the listed phases, one from Alexandria.", "No lower state came from starting with parallel or opposed spins."]}, "run_times": {"relaxation_and_ground_state": ["The learned potential PET-MAD, first guess at the structure, which DFT may not use (8 atoms): 18 s on 4 vCPUs (AMD EPYC).", "r²SCAN single point, 2 runs (8 atoms): 16 s (480 k-points) and 33 s (60 k-points, spin-polarised) on 4 vCPUs (Intel Xeon).", "r²SCAN relaxation (8 atoms, 243 k-points, 6 steps): 20 s on 4 vCPUs (Intel Xeon 6975P-C).", "r²SCAN single point, 15 runs (8 atoms, light settings): from 9 s (240 k-points) to 46 s (270 k-points, spin-polarised) on 4 vCPUs (AMD EPYC), summing to 6.8 min.", "r²SCAN single point, 2 runs (16 atoms, spin-polarised, light settings): 17 s (120 k-points) and 23 s (135 k-points) on 16 vCPUs (AMD EPYC).", "r²SCAN single point with band energies (8 atoms, 270 k-points, bands at 238 k-points): 18 s on 4 vCPUs (Intel Xeon 6975P-C).", "Together these used 45 vCPU-minutes."]}}